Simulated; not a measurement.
{"step": "Ni(CH2CHCH2)(Cp)* → Ni(CH2CCH2)(Cp)* + H*", "covered_by": "CH3*, 6 in the cell, or 5.2 a nm²", "abbreviations": {"Cp": "cyclopentadienyl, C5H5"}, "face": "NiSi₂(111)", "about": "Part of a network of reactions for the thermal atomic layer deposition of NiSi2 on itself. The slab was cut from the crystal at rev-vdW-DF2's lattice (a = 5.437 Å), and is 10.9 Å thick, with its lowest 50% of atoms held and Si outermost. In rev-vdW-DF2 it had the lowest surface energy of 18 endings of 9 low-index faces that aren't polar, each in its smallest cell, at chemical potentials midway between those of the film's equilibria with its two neighbouring solids. In rev-vdW-DF2's tests of this slab with Cl, CO and an adatom, a finer k-mesh than the energies' moved an energy of adsorption by up to 0.02 eV (2.5%), a wider cell (where the site was the same) by 0.009 eV (1.1%), and more held layers by 0.01 eV (1.2%), where the percentages are of those energies' mean size.", "method": "Plane-wave PAW DFT in our DFT code. rev-vdW-DF2 made the structures and vibrations, from starts that learned potentials proposed, and r²SCAN+rVV10, optB88-vdW and RPBE are single points on those structures. optB88-vdW is close kin to rev-vdW-DF2, so their agreement shows little. RPBE has no dispersion, so it binds large fragments too weakly, to the slab and to each other. A star marks what is adsorbed. Energies are electronic, with no zero-point energy unless they say so. PET-MAD ran with D3 dispersion. The slab is Ni36Si72, with its lowest 54 atoms held, in a cell of 1.15 nm² by 30 Å, with a dipole correction. Its k-mesh is 2×2 shifted for structures and 3×3 shifted for energies, which are extrapolated from a Gaussian smearing of 0.2 eV. Each energy had a search for lower electronic states. rev-vdW-DF2's also tested for a magnet, and the other methods have spin only where it found one. In a bond or a structure the slab's atoms are marked (s) and the layer's (l), and z is from the slab's highest atom under the layer alone. Atoms count as bonded within 1.22 times the sum of their covalent radii plus 0.1 Å, and hollows of different stacking aren't told apart. Wavenumbers are with the slab held still, so by the reduced mass the stretch of a bond to one of its atoms is too low, by up to about half where that atom is much the lighter. The layer is held still too, so the stretch of a heavy atom's bond to one of its light atoms can be several times too low. The layer's copies are spectators, and whatever the equation names is added to them. Every structure has that same count, which stay whole on the slab but are arranged anew, and its energy is taken against the layer alone, as its own search arranged it, which needn't be the lowest way. What is added can squeeze the spectators into the rest of a small cell, which can cost more than on a wide face at this coverage. Only a metal atom that is added, bare or in a complex, may bond to spectators, and not if one of its ligands is their like. Any other bond to one counts as another species, and so as another step. Whether such a layer would form, or last at a process's temperature, isn't tested here. Each reactant and product is at its lowest found, in a cell of its own with the whole layer. But Ni(CH2CHCH2)(Cp)* was sought by landing the free molecule, so a lower form may lie behind a barrier. A path may pass through such a form, and the values still count from the given one.", "the_layer_alone_in_rev-vdW-DF2": {"copies_by_their_bonds": {"C to 1 Si": 6}}, "search": "The learned potential PET-MAD began 18 scans and 40 guesses with the bonds half made, tried tops in 96 further arrangements of the spectators, and refined the lowest. DFT tried 3 of its lowest paths, and a lower one may exist. Moves between sites, of the spectators too, are taken to be faster than the step.", "known_errors": ["Against 15 barriers of small molecules on Ru, Rh, Ir and NiAl, derived from measurements (three are those of functionals that match molecular beams, one of them RPBE), the mean absolute error was 0.41 eV (46% of the mean size) in rev-vdW-DF2, 0.50 (55%) in r²SCAN+rVV10, 0.35 (39%) in optB88-vdW and 0.16 (18%) in RPBE. On average rev-vdW-DF2 put the 7 from the gas 0.56 eV (77%) too low, the 5 splittings on the surface 0.29 eV (31%) too low and the 3 recombinations 0.28 eV (22%) too high. In rev-vdW-DF2, 29 differences between them of over 0.2 eV (0.87 on average) were 58% off, and 86% had the right sign. So rev-vdW-DF2 missed our pass mark (0.2 eV and 25%, with differences under 50% off and 85% right in sign). RPBE met it. Trends between faces are barely tested. No measured case had a halogen, a precursor or a large ligand, or was on Mo or a silicide.", "In all 26 whole reactions that were checked against tabulated enthalpies (of metal halides, carbonyls and RuO₄), all four methods put the way from the gaseous precursor to the film too far uphill, by a mean 1.6 to 1.9 eV a molecule (47% to 57% of the mean size). Their spread doesn't show this error, and how it's shared among the steps is unknown.", "That check is of clean faces. Among spectators only two values were checked, water's binding among O on Ru and CO's barrier to burning among O on Rh (with 0.44 of a layer, against the measured 0.5), and the mean absolute error was 0.18 eV (20% of the mean size) in rev-vdW-DF2, 0.33 (37%) in r²SCAN+rVV10, 0.18 (21%) in optB88-vdW and 0.27 (30%) in RPBE. These are too few for a pass.", "A lower arrangement may exist. A fragment that is no step's reactant has seldom had such a start.", "Of 161 random states and tops on covered faces, a search twice as long from another seed found one lower by over 0.1 eV for 29 (18%), by 1.12 eV at most, and only a higher one for 25. It found one for 1 of the 2 that had none.", "In 14 random cases with no spin in the narrower cells, VASP's r²SCAN+rVV10 gave the saddles' heights over their two ends within 0.008 eV of this program's on average (1.0% of their mean size), and 0.04 eV at worst."], "outcome": "The top is a saddle that was converged on DFT's forces, with a negative curvature along its mode. DFT relaxations from its two sides gave the structures before and after it. Those could stop at 0.05 eV/Å, so either may be a shelf and no true minimum. It's the highest point of a path of several stages, not all of which DFT followed.", "top_above_the_reactants_eV": {"covered": {"rev-vdW-DF2": 1.8, "r²SCAN+rVV10": 1.9, "optB88-vdW": 1.87, "RPBE": 1.98, "range": "0.18 eV, 10% of their mean size (0.10 eV without RPBE)"}}, "top_above_the_free_molecule_eV": {"covered": {"rev-vdW-DF2": 1.08, "r²SCAN+rVV10": 0.99, "optB88-vdW": 0.97, "RPBE": 3.36, "range": "2.39 eV, 149% of their mean size (0.11 eV without RPBE)", "signs": "agree"}}, "entrance": "PET-MAD pressed the molecule through the layer onto the slab and lifted it off in several ways, and DFT relaxed only the highest point of the lowest one or two, with the height of its centre held and springs that keep its bonds from stretching far, which can raise it. A point whose layer then moved by over 0.8 Å is passed over, so the easiest way in may be lower. It lay 3.8 Å from the slab, and at -0.25 eV against the free molecule in rev-vdW-DF2. So no clear barrier over the gas was seen, but the potential may hide one further in. The layer moved by up to 0.6 Å in that relaxation, so a point further in may lie higher.", "rates": {"about": "By transition-state theory, at kT/h over the highest in free energy of the top and the two sides, with no tunnelling, diffusion or count of equivalent paths. Where two fragments meet, a constant is per site, and is to be multiplied by both coverages. The adsorbate's atoms vibrate harmonically on a rigid slab, with imaginary modes and those under 50 cm⁻¹ raised to that, which understates the entropy of what is loosely bound. They leave out the layer's own vibrations and the entropy of its arrangements. The products apart have no energy here, so no rise to them is counted.", "°C": [200, 300, 400], "forward": {"rev-vdW-DF2_zero_point_change_to_the_top_eV": -0.21, "rev-vdW-DF2_prefactor_over_the_top_at_300_°C_per_s": "1.9e+13", "log10_rate_constant_per_s": {"rev-vdW-DF2": [-3.8, -0.7, 1.5], "r²SCAN+rVV10": [-4.8, -1.6, 0.7], "optB88-vdW": [-4.5, -1.3, 1.0], "RPBE": [-5.7, -2.3, 0.1], "range": [1.9, 1.6, 1.4], "range_without_RPBE": [1.0, 0.9, 0.8]}}, "from_the_gas": {"about": "Of an ideal gas that is trapped at every collision, and then either leaves or takes this step, on 15 sites a nm². It assumes a free way to where the path begins, which may be a ready hole in the layer, so the real chance may be orders of magnitude lower.", "collisions_per_site_and_s_at_10_Pa": [6300.0, 5700.0, 5300.0], "log10_chance_per_collision_if_the_way_in_is_free": {"rev-vdW-DF2": [-16.0, -14.1, -12.7], "r²SCAN+rVV10": [-15.0, -13.2, -12.0], "optB88-vdW": [-14.8, -13.1, -11.8], "RPBE": [-40.3, -34.1, -29.7], "range": [25.5, 21.0, 17.9], "range_without_RPBE": [1.2, 1.0, 0.9]}}}, "in_rev-vdW-DF2": {"apart": {"Ni(CH2CHCH2)(Cp)*": "Ni to 1 Si; C to 1 Si", "H*": "H to 1 Si"}, "along_the_path": {"before": {"eV_against_the_top_on_the_structures_mesh": -1.17, "parting_C5–H6_Å": 1.17, "bonded": "Ni to 1 Si; C to 1 Si"}, "top": {"eV_against_the_top_on_the_structures_mesh": 0.0, "parting_C5–H6_Å": 1.49, "bonded": "Ni to 1 Si; C to 1 Si"}, "after": {"eV_against_the_top_on_the_structures_mesh": -0.51, "parting_C5–H6_Å": 2.49, "bonded": "Ni to 1 Si; H to 1 Ni; C to 1 Si"}}, "at_the_top": {"bonds_to_the_slab_Å": {"Ni1–Si(s)": [2.29], "C7–Si(s)": [1.91]}, "own_bonds_Å": {"Ni1–C5": 2.05, "C2–C5": 1.37, "C5–C7": 1.51, "Ni1–C10": 2.27, "Ni1–C12": 2.24, "C10–C12": 1.41, "Ni1–C14": 2.1, "C12–C14": 1.43, "Ni1–C16": 2.12, "C14–C16": 1.44, "Ni1–C18": 2.19, "C10–C18": 1.44, "C16–C18": 1.41}, "bader_charge_e": -0.84, "bader_charges_e": {"Ni1": 0.34, "C2": -0.07, "C5": -0.22, "C7": -0.63, "C10": -0.09, "C12": -0.09, "C14": -0.13, "C16": -0.1, "C18": -0.09}, "work_function_eV": {"the_layer_alone": 4.17, "with_it": 3.85}, "wavenumbers_cm-1": "1069i 68 72 90 111 130 156 182 201 219 234 274 297 333 384 449 544 564 588 647 709 763 772 803 811 814 823 871 880 891 914 979 1008 1036 1037 1044 1060 1086 1121 1134 1238 1327 1337 1342 1385 1398 1434 1494 2920 2993 3038 3128 3136 3139 3155 3160 3192", "to_the_nearest_spectators_Å": ["H17–H(l) 1.92", "H9–H(l) 1.98", "H9–H(l) 2.26"]}}, "notes": ["The clean face's top is no saddle.", "In RPBE the reactant lies above the free molecule at this structure, so barriers and rates from that state mean little there."], "run_times": ["a search for a fragment's layers with the learned potential PET-MAD (180 atoms): 7,710 s on 16 vCPUs (AMD EPYC).", "anneals by molecular dynamics, and relaxations with a learned potential, and not DFT (132 atoms): 97 s on one shared H100.", "relaxations with a learned potential, and not DFT (132 atoms): 1 s on one shared H100.", "rev-vdW-DF2 relaxation of a slab in our DFT code, 3 runs (132 atoms): 87 to 113 s each on 16 vCPUs (AMD EPYC).", "rev-vdW-DF2 single point on a slab in our DFT code, with a search for lower electronic states, 4 runs (132 to 151 atoms): 112 to 1,073 s each on 16 vCPUs (AMD EPYC, Intel Xeon).", "a search for a fragment's poses with the learned potential PET-MAD (127 atoms): 819 s on 16 vCPUs (AMD EPYC).", "a search for a step's saddles with the learned potential PET-MAD, 2 runs (127 to 151 atoms): 3,386 to 6,604 s each on 16 vCPUs (AMD EPYC, Intel Xeon).", "a search for a fragment's poses among spectators with the learned potential PET-MAD (151 atoms): 2,087 s on 16 vCPUs (Intel Xeon).", "rev-vdW-DF2 search for a saddle and its ends in our DFT code, with the learned potential PET-MAD choosing the steps (151 atoms): 3,751 s on 16 vCPUs (Intel Xeon).", "r²SCAN+rVV10 single point on a slab in our DFT code, with a search for lower electronic states, 2 runs (132 to 151 atoms): 295 to 550 s each on 16 vCPUs (Intel Xeon).", "optB88-vdW single point on a slab in our DFT code, with a search for lower electronic states, 2 runs (132 to 151 atoms): 107 to 144 s each on 16 vCPUs (Intel Xeon).", "RPBE single point on a slab in our DFT code, with a search for lower electronic states, 2 runs (132 to 151 atoms): 45 to 96 s each on 16 vCPUs (AMD EPYC, Intel Xeon).", "rev-vdW-DF2 force constants of an adsorbate by finite differences in our DFT code, 4 runs (151 atoms): 1,446 to 3,676 s each on 16 vCPUs (Intel Xeon)."]}